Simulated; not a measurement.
{"formula": "CaO", "space_group": "Fm-3m", "property": "barrier to an ion's migration", "of": {"ion": "Ca", "charge": 2, "mechanism": "interstitial", "path": "the easiest"}, "method": {"name": "HSE06 in a supercell, on paths from nudged elastic bands in the learned potential PET-MAD", "program": "The DFT code, with UPET 0.3.1 and ASE 3.30 for the paths", "known_error": "In our tests on 21 barriers of charged defects in insulators, nearly all of them vacancies, HSE06 missed the measured one by 0.16 eV on average and was too low in 17, where r²SCAN missed by 0.13 eV."}, "notes": ["The barrier is the least energy, above the lowest form of one isolated interstitial, at which the hops that were found join into an endless path. The energy to make the interstitial, its binding to other defects, and zero-point motion are left out.", "The potential's own values and the hops' lengths come from structures that the learned potential PET-MAD relaxed and DFT didn't. The potential was trained on r²SCAN, and has no notion of charge.", "HSE06 samples the supercell's whole zone with one special k-point.", "Within one search, any second potential only recalculates the energies, with no atom moved, and its figures aren't given here.", "Fixed settings of the search for hops, unless a run says otherwise: BFGS relaxes the defect's forms to 0.015 eV/Å or for 150 steps, whichever comes first. A band starts with 5 to 9 images between its ends, and has springs of 1 eV/Å² and the improved tangent. FIRE moves it to 0.3 eV/Å or for 25 steps, and then, with its top image climbing and looser limits for the others, to 0.04 eV/Å or for 80 steps. A band that passes a resting place is split there. A top image that hasn't settled is then moved on its own, by BFGS. A hop is given up if its ends relax to other places, if over 0.12 eV/Å is left on its top image, or if an atom jumps over 2.2 Å between images. In a larger cell BFGS relaxes each form and saddle to 0.01 eV/Å or for 110 steps, with a saddle kept from moving along its band. Any band still running 120 minutes into the search is stopped, and so is any relaxation at 180 minutes.", "Fixed settings of DFT's correction of a hop: it takes up to 10 quasi-Newton steps, which start from the potential's force constants and move no atom over 0.2 Å. They end once the next is predicted to change the energy by under 0.02 eV, or 0.06 after the last that is allowed, and that change is added. A saddle whose first forces reach 0.15 eV/Å (rms) is also tested by a step off it, if any step is left. HSE06 takes its own such steps after the semilocal functional's, from that one's geometry and force constants wherever it has settled the cell.", "The remaining notes are on the crystal's structure and ground state.", "The gap in r²SCAN is typically 20 to 30% too narrow, by our tests."], "caution": "Some of these results are doubtful; see the notes after them.", "structure": {"cell": {"a": 4.795}, "sites": [["Ca", "4a", 0, 0, 0], ["O", "4b", 0.5, 0.5, 0.5]], "relaxed_in": "r²SCAN", "starting_structure": "a measured one from the Crystallography Open Database"}, "values": {"barrier_eV": 0.83, "path_crosses_the_crystal": "in all three directions", "hops_calculated_in_DFT": [{"between": "two like interstitial sites", "atoms_move_by_Å": [2.07, 2.07], "saddle_above_the_lowest_form_eV": 0.83}], "neighbours_of_the_ion_that_moves_farthest": {"at_the_limiting_saddle": "3 O at 2.10 Å and 4 Ca at 2.55 to 2.67 Å", "nearest_other_atom_there": "O at 2.59 Å", "nearest_O_there_had_they_not_moved": "1.96 Å"}, "by_the_learned_potential_alone": {"barrier_without_size_correction_eV": null, "energies_along_the_limiting_hop_without_size_correction_eV": [0.0, 0.14, 0.52, 0.76, 0.49, 0.13, 0.0], "limiting_hop_bows_by_Å": 0.0}}, "ground_state": {"method": "r²SCAN", "program": "dft", "energy_above_hull_meV_per_atom": 0, "magnetic_order": "none"}, "notes_on_the_results": {"notes": ["The supercell has 54 atoms and repeats every 10.2 Å, with the crystal's lattice held. The interstitial is made by adding Ca²⁺, against a uniform background charge, so no polaron goes with it. The lattice is r²SCAN's, and HSE06's own could give another barrier. The potential has no notion of charge, so its own energies may be those of another charge.", "As the potential relaxes it in this supercell, without DFT, the interstitial is at (0.25, 0.25, 0.25), with 4 O at 2.12 Å and 4 Ca at 2.49 Å.", "The barrier isn't corrected for the strain between the defect and its periodic copies, which is often worth 0.1 eV. The potential's correction, from a cell of 324 atoms (17.6 Å), wasn't applied, since its energies, on structures that it relaxed and DFT didn't, shift there against each other by up to 0.15 eV, which is more than strain would explain, so the cell's size may matter more than usual. By a sum over point charges, the charge's interaction with its copies makes the barrier too high by about 0.5 eV divided by the static permittivity, which wasn't calculated.", "For comparison, r²SCAN by the DFT code puts the limiting saddle 0.87 eV above the same form of the interstitial, in the same supercell, where HSE06 has 0.83. The semilocal functional's forces were already small for the interstitial, which it left as the potential had relaxed it.", "On the interstitial as the potential had relaxed it, HSE06 found forces of 0.16 eV/Å (rms), and took 1 step, which moved atoms by up to 0.02 Å. On the saddle as r²SCAN had relaxed it, HSE06 found forces of 0.04 eV/Å (rms), so small that the gain from relaxing was only estimated.", "The potential's own barrier has no value, since the top of a hop that may decide the barrier changes from 0.76 to 0.60 eV between supercells of 54 and 324 atoms. Taken as they stand, its energies give 0.76 eV in this supercell.", "The search follows a limited number of forms and hops, and can miss a lower path. Of 5 candidate hops, 4 were followed to a saddle, and 1 of those proved to be several hops in a row."]}, "run_times": {"this_property": ["HSE06 single point, 4 runs: from 4 s (2 atoms, 5×5×5 k-mesh) to 26 s (55 atoms, 1 k-point, charged cell) on 16 vCPUs (AMD EPYC), summing to 79 s.", "r²SCAN single point, 4 runs: from 2 s (2 atoms, 5×5×5 k-mesh) to 25 s (55 atoms, 1 k-point, charged cell) on 4 vCPUs, summing to 51 s.", "The learned potential PET-MAD, relaxations and nudged elastic bands for an interstitial's hops (55 atoms, at least 4 paths, minima and saddles relaxed again with 325 atoms): 5.6 min on 16 vCPUs (Intel Xeon).", "The learned potential PET-MAD, finite-difference Hessian to precondition DFT's steps, 2 runs (55 atoms): 48 to 51 s each on 4 vCPUs (AMD EPYC).", "Together these used 2.0 vCPU-hours."]}}